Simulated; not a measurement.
{"material": "amorphous SiO₂/largely crystalline HfO₂ with an oxide layer of 75% Ba and 25% Sr", "family": "dipole layers between amorphous silica and largely crystalline hafnia", "design": {"dopant": "Sr", "codopant": "Ba", "share": 75}, "added_cations_1e14_per_cm2": {"Ba": 5.44, "Sr": 1.81}, "method": "Learned potentials made this structure. NEP89 quenched the two films, and PET-MAD relaxed them, and then, with every mass set to 25 u, melted the middle of the stack at 5000 K, held it at 3200 K for 4.5 ps, cooled it to 1400 K in 9 ps and then to 100 K, and relaxed it. r²SCAN at 500 eV (PAW, Γ point, dipole correction) then relaxed it for up to 12 steps, towards 0.12 eV/Å. Atoms tagged 0 stayed where the potentials put them, and those tagged 2 moved as one body. The undoped stacks' and crystalline oxides' values were calculated beforehand in the DFT code, with the same PAW files. A threshold shift is the vacuum step of a blank, which is the same stack with a layer of HfO₂, less this stack's.", "check_against_measurements": "This method missed its check: for six elements, differences between mean shifts were 0.32 V off, where 0.25 was allowed and predicting no change gives 0.44. That supports a large change's direction, and not its size. The other quantities are unchecked. No measured shift was compared for Ba. Measured with Sr alone, in other stacks: the most negative of five caps of unknown dose (Kirsch et al., Applied Physics Letters, 2008), whose shifts were 0.25 to 0.6 V in size (Sivasubramani et al., VLSI Symposium 2007).", "limits": "There is no silicon channel, gate metal or fixed charge, and the layer was put at the interface by hand. The potentials have no explicit long-range electrostatics. PET-MAD's energies favour large dipoles more than r²SCAN's do, so it probably exaggerates differences between layers. The slab's free faces can set its gap. The melt's height is fixed by an assumed volume for each oxide, which the added thickness mostly repeats.", "note": "This is one small glass. Its step scatters from glass to glass by 0.6 to 1.2 V, depending on the layer, so only the mean of many is a prediction. A state's shares are as the DFT code divides it among the atoms, and another division would give other shares.", "zero_of_the_shifts": "The blank only adds HfO₂ to HfO₂, which should shift nothing, yet its vacuum step lies 0.26 ± 0.05 V from that of the stack with no layer, for an unknown cause. So the zero of these shifts is unsure by about that much, and those from the blank were mostly more negative than the measured ones.", "threshold_shift_of_all_cells_V": {"mean": -1.369, "standard_error": 0.078, "cells": 128, "mean_from_the_stack_with_no_layer": -1.104}, "r2SCAN": {"vacuum_step_hafnia_less_silica_eV": 0.092, "slab_gap_eV": 3.629, "highest_filled_state_shares": {"O": 0.93, "Si": 0.02, "Hf": 0.01, "Ba": 0.04, "Sr": 0.0}, "lowest_empty_state_shares": {"O": 0.68, "Si": 0.19, "Hf": 0.0, "Ba": 0.12, "Sr": 0.01}, "threshold_shift_V": -1.998, "largest_force_left_eV_per_angstrom": 0.094, "dopants": {"Ba": {"effective_coordination_number": 4.8, "oxygen_bond_angstrom": 2.678, "share_of_its_oxygens_on_Si": 0.67, "share_of_its_oxygens_on_Hf": 0.43}, "Sr": {"effective_coordination_number": 4.85, "oxygen_bond_angstrom": 2.541, "share_of_its_oxygens_on_Si": 0.56, "share_of_its_oxygens_on_Hf": 0.44}}, "Si_O_Si_bridges": 41, "oxygens_on_one_Si": 14, "O_O_bonds": 0}, "structure_from_the_learned_potentials": {"cell_angstrom": [10.5, 10.5, 30.0], "elements": "O O O O O Si O Si O O O O Si O Si O Si O Si O O O O Si O Si Si Si O Si O O O Si O Si Si O Si Si O O Si O O Si O Si O O O O O O O Si Si O O O O Si O O O O O O Si O O Si O Hf O O O O Hf Hf O O Hf O O Hf O O Hf O Hf O O O O O Hf O Hf O O O O O O O Hf O O O Hf Hf Hf O O Hf O Hf Hf O O O Hf Hf Hf O O O O O O Hf Hf Hf O O Hf O O O O O O Hf O O Ba O O O O O Ba Ba O Sr Sr Ba Ba Ba", "tags": "0001011101010110011000000001011011100000001011011100110001011111101111011222212112112211212122221211222212212112211212122211112221121112111112121111111111111111", "positions_angstrom": [[1.98, 3.914, 8.11], [7.871, 2.614, 8.228], [5.545, 5.747, 6.732], [4.89, 7.945, 10.427], [4.013, 0.08, 6.152], [9.177, 1.794, 12.085], [3.383, 5.837, 9.603], [0.74, 4.093, 11.878], [9.98, 6.447, 5.35], [8.192, 2.963, 12.7], [4.756, 4.007, 8.499], [8.53, 0.307, 17.431], [0.583, 4.335, 8.839], [6.912, 9.448, 10.36], [2.324, 8.994, 12.152], [0.914, 9.46, 9.089], [7.845, 2.907, 6.613], [0.189, 2.528, 11.992], [2.512, 9.83, 9.326], [8.814, 4.104, 6.092], [8.344, 1.584, 5.777], [6.611, 7.559, 8.409], [1.002, 4.284, 5.696], [5.262, 9.753, 6.768], [1.362, 9.98, 6.576], [8.335, 0.04, 6.3], [10.143, 5.045, 6.19], [5.512, 4.8, 16.72], [5.351, 8.254, 6.144], [5.75, 5.704, 12.411], [6.921, 4.327, 16.136], [2.798, 0.661, 8.403], [9.958, 4.944, 12.481], [8.769, 0.193, 15.782], [3.92, 2.042, 13.193], [9.176, 7.733, 5.988], [5.084, 4.227, 6.93], [10.095, 8.07, 7.285], [2.203, 3.553, 6.522], [0.196, 9.522, 7.641], [6.27, 3.27, 6.362], [4.989, 9.603, 8.355], [3.665, 3.431, 12.516], [9.394, 0.018, 7.555], [9.187, 0.39, 12.742], [4.413, 4.63, 9.936], [2.123, 1.965, 6.217], [3.413, 7.351, 10.093], [8.673, 1.568, 10.526], [7.41, 10.05, 15.086], [6.756, 10.362, 6.639], [8.835, 9.25, 5.371], [2.936, 8.306, 8.877], [5.507, 7.082, 13.163], [10.26, 2.956, 9.012], [2.582, 0.539, 6.804], [6.294, 7.138, 6.862], [3.256, 9.153, 13.43], [7.734, 7.048, 6.181], [2.505, 7.505, 11.425], [8.398, 4.175, 10.423], [8.455, 4.44, 12.048], [5.608, 5.356, 10.793], [2.121, 4.138, 12.728], [2.836, 10.041, 10.89], [10.331, 5.324, 7.793], [3.791, 3.47, 10.869], [0.899, 4.742, 10.382], [8.749, 2.834, 9.531], [4.755, 4.565, 13.062], [3.7, 4.014, 6.114], [5.923, 8.691, 9.392], [5.014, 4.434, 18.251], [1.771, 7.363, 23.122], [5.268, 0.68, 24.65], [0.02, 0.993, 22.824], [5.268, 3.487, 24.588], [10.282, 2.138, 18.912], [8.772, 2.112, 23.117], [5.109, 1.208, 18.909], [6.978, 2.441, 18.885], [1.768, 0.68, 24.645], [3.452, 3.621, 20.541], [3.358, 2.376, 18.954], [5.272, 8.74, 24.596], [5.272, 7.364, 23.126], [7.321, 5.275, 19.546], [1.742, 7.514, 21.088], [3.522, 10.028, 24.221], [1.668, 9.775, 19.886], [0.022, 10.03, 24.22], [9.021, 6.237, 17.006], [3.52, 0.994, 22.83], [8.771, 5.927, 24.647], [5.266, 5.926, 24.65], [7.025, 8.772, 22.645], [3.131, 2.936, 17.001], [0.02, 6.246, 22.828], [8.522, 1.119, 19.209], [7.066, 7.72, 18.835], [1.769, 5.926, 24.643], [3.52, 6.247, 22.827], [1.767, 3.487, 24.582], [7.02, 6.248, 22.835], [1.9, 4.649, 17.207], [3.514, 3.516, 22.632], [0.018, 4.776, 24.212], [5.362, 7.802, 20.892], [0.02, 8.767, 22.642], [1.949, 4.764, 20.042], [0.199, 3.408, 20.383], [3.517, 4.777, 24.214], [5.269, 2.112, 23.121], [8.697, 2.611, 20.947], [3.513, 7.01, 19.175], [7.022, 10.03, 24.226], [5.212, 2.277, 20.905], [1.769, 2.112, 23.114], [7.189, 8.849, 20.498], [1.774, 8.738, 24.591], [8.769, 3.488, 24.586], [0.016, 3.518, 22.629], [1.684, 6.242, 18.424], [5.459, 6.302, 19.166], [0.148, 8.741, 20.562], [9.07, 10.027, 20.352], [7.019, 3.521, 22.635], [7.021, 0.997, 22.836], [8.772, 8.739, 24.599], [6.69, 0.085, 19.746], [4.818, 1.624, 16.993], [7.019, 4.777, 24.219], [6.794, 3.627, 20.503], [3.374, 8.66, 20.397], [8.787, 7.518, 20.964], [8.775, 0.681, 24.647], [8.855, 6.474, 18.892], [1.805, 2.386, 21.088], [5.082, 4.922, 20.72], [9.016, 1.72, 15.259], [2.046, 7.527, 16.976], [3.529, 8.77, 22.64], [0.089, 7.629, 18.888], [8.772, 7.366, 23.127], [10.128, 9.809, 15.632], [5.433, 6.445, 16.9], [3.187, 6.608, 15.011], [1.866, 1.721, 16.204], [10.092, 4.942, 19.221], [0.805, 9.267, 12.452], [7.378, 5.449, 12.647], [4.184, 9.978, 19.17], [7.515, 7.439, 15.57], [6.272, 2.213, 14.898], [4.298, 4.18, 15.783], [1.356, 9.91, 17.415], [0.924, 0.693, 14.116], [5.622, 9.674, 12.755], [9.372, 9.13, 10.925], [9.748, 3.694, 16.708]]}, "structure_after_r2SCAN": {"cell_angstrom": [10.5, 10.5, 30.0], "elements": "O O O O O Si O Si O O O O Si O Si O Si O Si O O O O Si O Si Si Si O Si O O O Si O Si Si O Si Si O O Si O O Si O Si O O O O O O O Si Si O O O O Si O O O O O O Si O O Si O Hf O O O O Hf Hf O O Hf O O Hf O O Hf O Hf O O O O O Hf O Hf O O O O O O O Hf O O O Hf Hf Hf O O Hf O Hf Hf O O O Hf Hf Hf O O O O O O Hf Hf Hf O O Hf O O O O O O Hf O O Ba O O O O O Ba Ba O Sr Sr Ba Ba Ba", "tags": "0001011101010110011000000001011011100000001011011100110001011111101111011222212112112211212122221211222212212112211212122211112221121112111112121111111111111111", "positions_angstrom": [[1.98, 3.914, 8.11], [7.871, 2.614, 8.228], [5.545, 5.747, 6.732], [4.873, 7.931, 10.398], [4.013, 0.08, 6.152], [9.048, 1.662, 12.011], [3.347, 5.843, 9.554], [0.633, 3.986, 11.87], [9.98, 6.447, 5.35], [8.057, 2.822, 12.632], [4.756, 4.007, 8.499], [8.14, 0.266, 17.298], [0.583, 4.335, 8.839], [6.931, 9.42, 10.343], [2.31, 8.986, 12.14], [0.914, 9.46, 9.089], [7.845, 2.907, 6.613], [0.062, 2.425, 11.945], [2.509, 9.83, 9.328], [8.814, 4.104, 6.092], [8.344, 1.584, 5.777], [6.611, 7.559, 8.409], [1.002, 4.284, 5.696], [5.262, 9.753, 6.768], [1.362, 9.98, 6.576], [8.335, 0.04, 6.3], [10.143, 5.045, 6.19], [5.088, 4.68, 16.643], [5.351, 8.254, 6.144], [5.67, 5.648, 12.417], [6.52, 4.223, 16.112], [2.798, 0.661, 8.403], [9.86, 4.818, 12.519], [8.464, 0.115, 15.671], [3.872, 1.98, 13.093], [9.176, 7.733, 5.988], [5.084, 4.227, 6.93], [10.095, 8.07, 7.285], [2.203, 3.553, 6.522], [0.196, 9.522, 7.641], [6.27, 3.27, 6.362], [4.989, 9.603, 8.355], [3.571, 3.388, 12.474], [9.394, 0.018, 7.555], [9.029, 0.242, 12.635], [4.354, 4.624, 9.925], [2.123, 1.965, 6.217], [3.393, 7.353, 10.059], [8.617, 1.498, 10.437], [7.105, 10.004, 14.949], [6.756, 10.362, 6.639], [8.835, 9.25, 5.371], [2.93, 8.316, 8.84], [5.468, 7.043, 13.138], [10.26, 2.956, 9.012], [2.582, 0.539, 6.804], [6.294, 7.138, 6.862], [3.222, 9.081, 13.43], [7.734, 7.048, 6.181], [2.471, 7.504, 11.378], [8.364, 4.136, 10.422], [8.356, 4.317, 12.061], [5.545, 5.331, 10.792], [2.009, 4.023, 12.721], [2.848, 10.03, 10.886], [10.331, 5.324, 7.793], [3.69, 3.47, 10.828], [0.829, 4.725, 10.403], [8.747, 2.81, 9.527], [4.626, 4.541, 13.036], [3.7, 4.014, 6.114], [5.919, 8.685, 9.392], [4.574, 4.299, 18.161], [1.333, 7.236, 23.028], [4.83, 0.553, 24.555], [-0.418, 0.867, 22.729], [4.83, 3.36, 24.493], [9.847, 2.045, 18.82], [8.334, 1.986, 23.023], [4.676, 1.057, 18.835], [6.541, 2.316, 18.793], [1.33, 0.554, 24.55], [3.018, 3.482, 20.459], [2.936, 2.236, 18.867], [4.834, 8.613, 24.502], [4.834, 7.237, 23.032], [6.9, 5.144, 19.463], [1.303, 7.379, 20.985], [3.084, 9.902, 24.127], [1.253, 9.652, 19.83], [-0.416, 9.904, 24.125], [8.618, 6.127, 16.935], [3.082, 0.868, 22.735], [8.333, 5.801, 24.553], [4.828, 5.8, 24.555], [6.587, 8.645, 22.55], [2.742, 2.818, 16.931], [-0.418, 6.12, 22.733], [8.094, 1.015, 19.114], [6.643, 7.6, 18.727], [1.331, 5.8, 24.548], [3.082, 6.12, 22.733], [1.329, 3.36, 24.488], [6.582, 6.121, 22.74], [1.49, 4.507, 17.154], [3.076, 3.39, 22.538], [-0.42, 4.649, 24.118], [4.938, 7.668, 20.791], [-0.418, 8.64, 22.547], [1.529, 4.635, 19.966], [-0.229, 3.292, 20.302], [3.079, 4.65, 24.119], [4.831, 1.986, 23.026], [8.264, 2.477, 20.845], [3.081, 6.871, 19.097], [6.584, 9.903, 24.131], [4.776, 2.14, 20.808], [1.331, 1.985, 23.019], [6.764, 8.723, 20.401], [1.336, 8.611, 24.497], [8.331, 3.362, 24.492], [-0.422, 3.391, 22.534], [1.243, 6.109, 18.358], [5.026, 6.172, 19.1], [-0.28, 8.626, 20.474], [8.639, 9.893, 20.21], [6.581, 3.394, 22.54], [6.583, 0.871, 22.742], [8.334, 8.612, 24.505], [6.272, -0.044, 19.646], [4.418, 1.486, 16.916], [6.581, 4.651, 24.124], [6.359, 3.495, 20.411], [2.942, 8.516, 20.321], [8.359, 7.394, 20.86], [8.337, 0.554, 24.552], [8.435, 6.353, 18.822], [1.366, 2.257, 20.986], [4.653, 4.789, 20.627], [8.785, 1.61, 15.112], [1.636, 7.376, 16.894], [3.091, 8.644, 22.545], [-0.334, 7.526, 18.793], [8.334, 7.24, 23.033], [9.784, 9.674, 15.558], [4.97, 6.321, 16.815], [2.874, 6.529, 14.974], [1.504, 1.579, 16.145], [9.7, 4.848, 19.139], [0.783, 9.261, 12.406], [7.281, 5.322, 12.66], [3.753, 9.823, 19.069], [7.052, 7.424, 15.649], [5.933, 2.104, 14.906], [3.902, 4.05, 15.683], [0.989, 9.754, 17.371], [0.621, 0.585, 14.116], [5.584, 9.684, 12.725], [9.349, 8.881, 10.959], [9.36, 3.599, 16.641]]}, "run_times": ["melt and quench of 2 cells with the learned potential PET-MAD, 64 runs (160 atoms): 3,698 to 8,943 s each on 4 vCPUs (AMD EPYC, Intel Xeon).", "r²SCAN relaxation, 128 runs (160 atoms): 133 to 767 s each on 16 vCPUs (AMD EPYC, Intel Xeon).", "HSE06 single point, 4 runs (160 atoms): 456 to 1,087 s each on 16 vCPUs (AMD EPYC, Intel Xeon)."]}